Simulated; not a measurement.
{"property": "binding energies and charge levels of a defect pair", "host": "anatase TiO₂", "formula": "TiO2", "space_group": "I4_1/amd", "defect": "F on a site of O next to a vacancy of Ti", "symbol": "F_O–v_Ti", "method": "The defects' values and the gaps are calculated by DFT, and not measured. The main ones are the hybrid HSE06's, with r²SCAN's beside them where those were obtained. The program is the DFT code, a plane-wave PAW code, at 420 eV, with one mean-value k-point in each supercell. In every functional the cell is held at r²SCAN's lattice, and the host's sites and the distances between them are r²SCAN's. At each charge r²SCAN relaxed many starts in the small cell (sites, bonds made or broken, spins and random moves), and the best of those in the main cell. HSE06 then relaxed the best few at the charges that might be stable, with further starts where a carrier might settle on one atom. Charged cells have Kumagai and Oba's correction (Phys. Rev. B 89, 195205), by our own code, with the static permittivity. Band edges are the perfect crystal's in the same functional, a hybrid's from a coarse mesh plus r²SCAN's change to a fine one, and they aren't shifted to the measured gap. As a check of the size, r²SCAN's lowest structures were relaxed again in the large cell. There is no spin–orbit coupling, dispersion term or vibrational energy. Each run's spin is collinear and fixed. Open shells with no net spin were tried only on dangling bonds in a covalent crystal, or where some moments had turned over by themselves. Holes on separate anions were mostly tried only with parallel spins, so their net spin is undecided.", "known_error": "Against 60 measured levels of pairs, most of them in Si and none a deep one in an oxide, this method's HSE06 missed by 0.09 eV on average and by at most 0.42, so close levels or spins may be in the wrong order, and 14 of the 60 came out metastable or at or beyond a band's edge. Against 18 measured binding energies HSE06 missed by 0.21 eV on average and by at most 0.74, nearly always binding too strongly. Other functionals' values weren't checked against measurements. Levels in wide-gap oxides and nitrides are probably less sure, since they move with the share of exact exchange. The large cell moved about 95% of r²SCAN's levels and bindings by 0.09 eV or less, though it tends to move a layered host's further. Searching 61 defects again, with three times the random moves, found a lower state in HSE06 for 5 of them, by 0.2 to 0.5 eV, and at 7 of 183 stable charges.", "definitions": "The two parts are nearest neighbours of their kinds of site, and an interstitial lies beside its partner or on an atom beside it. A binding energy is the separate parts' energy less the pair's, so it's positive where they attract. At a fixed charge the parts share it in the cheapest way that their counted states allow, which may leave a hole (h⁺) or an electron (e⁻) to the crystal. At a given Fermi level each has its own stable charge, and electrons come and go at that level. A neutral defect is the lowest of its neutral state and its charged ones with their carriers given to the crystal, at the band's edge or self-trapped. Each charge has the lowest sites, shape and spin that were found for it, so a level may join states on unlike sites. Levels are thermodynamic. Stable charges, structures and unlabelled values are HSE06's. A level at or just beyond an edge is of a localised state, and may lie inside the real gap, above all where HSE06's is too narrow. Another functional's values are for the same charges, from its own valence band, and may lie outside its own gap. They're left out where no such state was obtained in it, or its lowest isn't counted. A state isn't counted if a carrier has over 30% of its weight spread on the far half of the atoms, so shallow, hydrogen-like levels are missing, and such a donor or acceptor shows as charged across the gap. Nor is one in which the host breaks down at an extreme charge, by joining its anions with more holes than the parts bring or by further atoms leaving their sites, though most that have a milder charge's shape do count, as do most pairs with v_O at +2. Such states weren't searched in full. A state's energy is its cell's less the perfect cell's, with its electrons exchanged at the valence band's top and no reservoir for its atoms. Its nearest atoms are in Å from its middle. An atom's moment is the spin in its share of the cell, which can be a neighbour's dangling bond's. A small v is a vacancy.", "notes_with_values_in_HSE06_unless_they_name_another_method": ["Some of these results are doubtful; see the notes after them."], "band_gap_eV": {"HSE06": 3.65, "r2SCAN": 2.53}, "binding_energies": {"at_fixed_charge": [{"reaction": "F_O(+1) + v_Ti(0) + h⁺ → F_O–v_Ti(+2)", "doubt": "Undecided, since in HSE06 it would move by -0.7 eV with the rearranged states that aren't counted.", "binding_eV": {"HSE06": 0.8}}, {"reaction": "F_O(+1) + v_Ti(0) → F_O–v_Ti(+1)", "binding_eV": {"HSE06": 0.53, "r2SCAN": 0.47, "r2SCAN_in_the_large_cell": 0.48}}, {"reaction": "F_O(+1) + v_Ti(-4) → F_O–v_Ti(-3)", "binding_eV": {"HSE06": 0.77, "r2SCAN": 0.77, "r2SCAN_in_the_large_cell": 0.77}}], "by_fermi_level_in_HSE06": [{"fermi_level": "the host's own trapped hole's", "reaction": "F_O(+1) + v_Ti(0) → F_O–v_Ti(+2) + e⁻", "doubt": "Undecided, since in HSE06 it would move by -0.7 eV with the rearranged states that aren't counted.", "binding_eV": {"HSE06": 0.8}}, {"fermi_level": "mid-gap", "reaction": "F_O(+1) + v_Ti(0) + 4 e⁻ → F_O–v_Ti(-3)", "binding_eV": {"HSE06": 0.66}}, {"fermi_level": "the conduction band's bottom", "reaction": "F_O(+1) + v_Ti(-4) → F_O–v_Ti(-3)", "binding_eV": {"HSE06": 0.77}}], "between_neutral_defects_in_HSE06": {"binding_eV": {"HSE06": 2.14}, "with_their_carriers_in_the_crystal": ["F_O(+1)"]}, "further_apart_in_r2SCAN": {"charge": -3, "about": "Some pairings beyond nearest neighbours, on the nearest pair's kinds of site, each relaxed once at its spin, with no search. A negative energy means that it's bound more strongly.", "pairings": [{"sites_apart_Å": 3.87, "energy_above_the_nearest_pair_eV": {"r2SCAN": 0.49}}, {"sites_apart_Å": 3.87, "energy_above_the_nearest_pair_eV": {"r2SCAN": 0.54}}, {"sites_apart_Å": 4.24, "energy_above_the_nearest_pair_eV": {"r2SCAN": 0.59}}, {"sites_apart_Å": 4.27, "energy_above_the_nearest_pair_eV": {"r2SCAN": 0.29}}, {"sites_apart_Å": 4.27, "energy_above_the_nearest_pair_eV": {"r2SCAN": 0.3}}, {"sites_apart_Å": 4.27, "energy_above_the_nearest_pair_eV": {"r2SCAN": 0.57}}]}}, "stable_charges_in_HSE06": [2, 1, -3], "charge_transition_levels": [{"transition": "(+2/+1)", "above_valence_band_eV": {"HSE06": 0.77, "r2SCAN": 0.2, "r2SCAN_in_the_large_cell": 0.2}, "below_conduction_band_in_HSE06_eV": 2.88}, {"transition": "(+1/-3)", "above_valence_band_eV": {"HSE06": 1.79, "r2SCAN": 0.99, "r2SCAN_in_the_large_cell": 0.99}, "below_conduction_band_in_HSE06_eV": 1.86}], "levels_of_metastable_charges_between": [{"transition": "(+1/0)", "above_valence_band_eV": {"HSE06": 2.04, "r2SCAN": 1.3}, "below_conduction_band_in_HSE06_eV": 1.61}, {"transition": "(0/-1)", "above_valence_band_eV": {"HSE06": 1.92, "r2SCAN": 1.15}, "below_conduction_band_in_HSE06_eV": 1.72}, {"transition": "(-1/-2)", "above_valence_band_eV": {"HSE06": 2.1, "r2SCAN": 1.23}, "below_conduction_band_in_HSE06_eV": 1.55}, {"transition": "(-2/-3)", "above_valence_band_eV": {"HSE06": 1.1, "r2SCAN": 0.28}, "below_conduction_band_in_HSE06_eV": 2.55}], "parts_alone": {"F_O": {"stable_charges_in_HSE06": [1], "charge_transition_levels": []}, "v_Ti": {"stable_charges_in_HSE06": [0, -4], "charge_transition_levels": [{"transition": "(0/-4)", "above_valence_band_eV": {"HSE06": 1.85, "r2SCAN": 1.07, "r2SCAN_in_the_large_cell": 1.06}, "below_conduction_band_in_HSE06_eV": 1.8}], "levels_of_metastable_charges_between": [{"transition": "(0/-1)", "above_valence_band_eV": {"HSE06": 2.06, "r2SCAN": 1.36, "r2SCAN_in_the_large_cell": 1.32}, "below_conduction_band_in_HSE06_eV": 1.59}, {"transition": "(-1/-2)", "above_valence_band_eV": {"HSE06": 2.01, "r2SCAN": 1.21, "r2SCAN_in_the_large_cell": 1.24}, "below_conduction_band_in_HSE06_eV": 1.64}, {"transition": "(-2/-3)", "above_valence_band_eV": {"HSE06": 2.22, "r2SCAN": 1.27}, "below_conduction_band_in_HSE06_eV": 1.43}, {"transition": "(-3/-4)", "above_valence_band_eV": {"HSE06": 1.12, "r2SCAN": 0.42}, "below_conduction_band_in_HSE06_eV": 2.53}]}}, "states": [{"method": "HSE06", "charge": 2, "stable_for_fermi_levels_eV": [0.0, 0.77], "net_spin_μB": 3, "structure": "One F lies on a 3-fold site of O, with 2 Ti at 1.99 to 2.02 Å and 1 O at 2.39 Å. A 6-fold site of Ti is empty, 2.02 Å from the F. Of the host's other atoms, these have drawn together: O–O from 2.79 to 1.18 Å. Of the host's other atoms, these have drawn apart: Ti–O from 1.99 to 2.79 Å, Ti–O from 1.93 to 2.85 Å, Ti–O from 1.99 to 2.73 Å and Ti–O from 1.93 to 2.66 Å. Its largest moments, in μB, are 0.97 on O, 0.95 on O and 0.90 on O.", "energy_eV": {"HSE06": 2266.349}, "of_which_Kumagai_Oba_correction_eV": -0.235, "nearest_atoms": ["F 0.98 -0.02 0.25", "O -2.26 -0.61 -0.10", "O -1.36 -1.36 -0.20", "O -1.03 1.94 -0.70", "Ti 2.90 0.01 -0.25", "Ti 1.01 0.05 2.26", "O -0.96 -0.10 -2.48", "O -1.03 0.08 2.11", "O 2.83 0.04 1.76"]}, {"method": "HSE06", "charge": 1, "stable_for_fermi_levels_eV": [0.77, 1.79], "net_spin_μB": 2, "structure": "One O lies between the sites, with 1 O at 1.18 Å. One F lies on a 3-fold site of O, with 2 Ti at 1.97 to 2.01 Å and 1 O at 2.39 Å. A 6-fold site of Ti is empty, 1.43 Å from the O and 2.01 Å from the F. A 3-fold site of O is empty, 1.25 Å from the O and 3.84 Å from the F. The two empty sites are 1.93 Å apart. Those two atoms are 3.21 Å apart. Of the host's other atoms, these have drawn apart: Ti–O from 1.99 to 2.70 Å and O–Ti from 1.93 to 2.83 Å. Its largest moments, in μB, are 1.03 on O and 0.89 on O.", "energy_eV": {"HSE06": 2267.119}, "of_which_Kumagai_Oba_correction_eV": -0.154, "nearest_atoms": ["O -0.84 -0.68 -0.18", "F 2.21 0.21 0.23", "O 0.14 -1.33 -0.24", "O -2.98 0.25 1.30", "O 0.18 2.14 -0.70", "Ti 4.14 0.22 -0.20", "Ti 2.07 0.26 2.23", "Ti -3.77 0.24 -0.30", "O 0.28 0.30 1.98", "Ti -1.46 0.26 2.40", "O 0.25 0.11 -2.50", "O 4.07 0.25 1.74"], "next_state_found": {"method": "HSE06", "higher_by_eV": {"HSE06": 0.53}, "net_spin_μB": 2, "structure": "One O lies between the sites, with 2 Ti at 1.76 to 1.83 Å. One F lies 0.42 Å from a 3-fold site of O, with 2 Ti at 1.98 to 2.02 Å and 3 O at 2.32 to 2.58 Å. One O lies 0.99 Å from a 3-fold site of O, with 1 O at 1.19 Å and 1 Ti at 2.60 Å. A 3-fold site of O is empty, 1.16 Å from the O, 4.66 Å from the F and 5.62 Å from the O. A 3-fold site of O is empty, 1.30 Å from the O, 2.66 Å from the F and 3.50 Å from the O. A 6-fold site of Ti is empty, 3.14 Å from the O, 2.10 Å from the F and 1.76 Å from the O. Of the host's other atoms, these have drawn apart: Ti–O from 1.99 to 2.92 Å. Its largest moments, in μB, are 1.00 on O and 0.89 on O."}}, {"method": "HSE06", "charge": 0, "stable_for_fermi_levels_eV": null, "net_spin_μB": 1, "structure": "One O lies between the sites, with 1 O at 1.30 Å and 1 Ti at 2.03 Å. One F lies on a 3-fold site of O, with 2 Ti at 1.97 to 1.98 Å and 1 O at 2.39 Å. A 6-fold site of Ti is empty, 1.32 Å from the O and 2.02 Å from the F. A 3-fold site of O is empty, 1.24 Å from the O and 2.85 Å from the F. The two empty sites are 1.93 Å apart. Those two atoms are 2.58 Å apart. Its largest moments, in μB, are 0.56 on O and 0.43 on O.", "energy_eV": {"HSE06": 2269.158}, "of_which_Kumagai_Oba_correction_eV": 0}, {"method": "HSE06", "charge": -1, "stable_for_fermi_levels_eV": null, "net_spin_μB": 0, "structure": "One O lies between the sites, with 2 Ti at 1.76 to 1.84 Å. One F lies on a 3-fold site of O, with 2 Ti at 1.94 to 2.01 Å and 1 O at 2.38 Å. One O lies 0.73 Å from a 3-fold site of O, with 1 O at 1.41 Å and 2 Ti at 1.99 to 2.02 Å. A 6-fold site of Ti is empty, 3.29 Å from the O, 2.07 Å from the F and 2.08 Å from the O. A 3-fold site of O is empty, 1.45 Å from the O, 3.91 Å from the F and 2.38 Å from the O. A 3-fold site of O is empty, 1.01 Å from the O, 6.00 Å from the F and 4.34 Å from the O.", "energy_eV": {"HSE06": 2271.082}, "of_which_Kumagai_Oba_correction_eV": 0.19}, {"method": "HSE06", "charge": -2, "stable_for_fermi_levels_eV": null, "net_spin_μB": 1, "structure": "One F lies 0.35 Å from a 3-fold site of O, with 2 Ti at 1.97 to 1.98 Å. A 6-fold site of Ti is empty, 2.34 Å from the F. Its largest moments, in μB, are 0.89 on O.", "energy_eV": {"HSE06": 2273.181}, "of_which_Kumagai_Oba_correction_eV": 0.458}, {"method": "HSE06", "charge": -3, "stable_for_fermi_levels_eV": [1.79, 3.65], "net_spin_μB": 0, "structure": "One F lies 0.35 Å from a 3-fold site of O, with 2 Ti at 1.97 to 1.98 Å. A 6-fold site of Ti is empty, 2.34 Å from the F.", "energy_eV": {"HSE06": 2274.279}, "of_which_Kumagai_Oba_correction_eV": 0.767, "nearest_atoms": ["F 0.00 0.00 -1.17", "Ti 0.00 -1.97 -1.12", "Ti 0.00 1.98 -1.12", "O 1.98 0.00 1.64", "O -1.99 0.00 1.64", "O 0.00 -1.99 0.67", "O 0.00 1.99 0.67", "O 0.00 0.00 3.49", "O 1.87 1.90 -1.63"], "next_state_found": {"method": "HSE06", "higher_by_eV": {"HSE06": 0.05}, "net_spin_μB": 0, "structure": "One F lies on a 3-fold site of O, with 2 Ti at 1.98 to 1.99 Å and 1 O at 2.40 Å. A 6-fold site of Ti is empty, 2.02 Å from the F."}}], "search": {"charges_tried": [-5, -4, -3, -2, -1, 0, 1, 2], "r2SCAN_relaxations_in_the_small_cell": 401, "r2SCAN_relaxations_in_the_main_cell": 54, "HSE06_relaxations": 42}, "host_crystal": {"lattice": "relaxed in r²SCAN", "primitive_cell_Å": ["-3.7778 0.0000 0.0000", "0.0000 -3.7778 0.0000", "1.8889 1.8889 4.7916"], "atoms_Å": ["Ti 0.0000 -0.9445 1.1979", "Ti -1.8889 -0.9445 3.5937", "O 0.0000 -2.8334 0.7885", "O -1.8889 0.9445 4.0031", "O 0.0000 -0.9445 3.1843", "O -1.8889 -0.9445 1.6073"], "static_permittivity_in_r2SCAN_xx_yy_zz": [57.0, 57.0, 27.0], "supercells": {"small": {"atoms": 72, "nearest_image_Å": 9.6}, "main": {"atoms": 162, "nearest_image_Å": 12.8, "matrix": [[2, -1, 2], [1, -2, -2], [4, 1, 1]], "k_point": [0.23, -0.23, -0.208]}, "large": {"atoms": 324, "nearest_image_Å": 16.5}}}, "notes_on_the_results": {"notes_with_values_in_HSE06_unless_they_name_another_method": ["F_O–v_Ti(+2) has more bonds between the host's anions than at -3, so its further holes may be held by the rearranged host as much as by the defect.", "F_O–v_Ti(+1) has more of the host's atoms off their sites than at -3, so its further carriers may be held by the rearranged host as much as by the defect.", "F_O–v_Ti(0) has more of the host's atoms off their sites than at -3, so its further carriers may be held by the rearranged host as much as by the defect.", "F_O–v_Ti(+2) has a state in which atoms of the host have joined or left their sites to take the further holes, which isn't counted. It would lie under the less positive charges for a Fermi level below 0.91 eV. The state that is given lies 0.14 eV above it.", "v_Ti(0) has more of the host's atoms off their sites than at -4, so its further carriers may be held by the rearranged host as much as by the defect.", "v_Ti(+1) has a state in which atoms of the host have joined or left their sites to take the further holes, which isn't counted. It would lie under the less positive charges for a Fermi level below 1.30 eV.", "In HSE06 the host traps a hole by itself, 0.51 eV from the band's edge, so a further one that a defect holds no more than 0.05 eV deeper isn't counted."]}, "run_times": ["search of many r²SCAN relaxations, four at a time, in the small cell, 13 runs (71 to 72 atoms): 325 to 2,792 s each on 16 vCPUs (AMD EPYC, Intel Xeon).", "r²SCAN relaxation, in the main cell, 61 runs: 55 to 574 s each on 8 vCPUs (AMD EPYC, Intel Xeon).", "HSE06 band edges, in the primitive cell (6 atoms): 9 s on 32 vCPUs (AMD EPYC).", "r²SCAN band edges, in the primitive cell, 2 runs (6 atoms): 6 to 23 s each on 32 vCPUs (AMD EPYC).", "HSE06 relaxation, in the main cell, 43 runs: 6 to 36 s each on one H100.", "r²SCAN relaxation, in the large cell, 4 runs: 5 to 15 s each on one H100."]}